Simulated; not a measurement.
{"formula": "Ti3TaZn2", "space_group": "Pmmm", "property": "orbital make-up of the electronic states", "method": {"name": "r²SCAN, with Löwdin's projections of the states", "program": "our DFT code", "known_error": "In our tests on 61 crystals, our DFT code and VASP agreed within 0.05 eV on a centre and 1 point on a share nine times in ten, but another choice of orbitals often changes a share by 10 to 60% of itself, and typically moves a centre by 0.1 eV, or by 0.3 for an early metal's d and 0.7 for a metal's p."}, "notes": ["Our DFT code projects the states on free atoms' orbitals, made orthogonal by Löwdin's method, and our own script averages over energy, so counts and shares are approximate.", "A shell's centre is the mean energy of the middle 80% of its filled states, over all its element's atoms, and its marks are the means around their 10% and 90% points. Its count includes its share of the bonds, so a formally empty shell has one too.", "In our tests against measurement (in arXiv:1505.05245 and arXiv:2007.11150), r²SCAN put the d states of Zn and Cd 1.6 to 3.2 eV too high.", "Energies are from the Fermi level, and states are counted down to −17 eV. A shell may have gaps between its marks, so its centre is a mean and needn't be a level. Weight in a distant band can pull a mark far out, and the centre too.", "Densities of states are of both spins, and are converged to about 5%, except beside narrow peaks and in dips. Those at the Fermi level are averaged over about 0.1 eV, so beside a steep edge they take in its tail.", "The rest of the states lies in shells that aren't named, such as most elements' outer s, or in no orbital, as between the atoms. Most metals' empty p shells aren't projected on, so their neighbours' counts and shares take in part of that weight.", "These states are calculated without spin–orbit coupling, which would split Ta 5d.", "The remaining notes are on the crystal's structure and ground state.", "r²SCAN can give a metal moments that are too large, or that the real one lacks, and can choose the wrong order."], "values": {"filled_shells": {"Ti 3d": {"electrons_per_atom": 3.1, "centre_eV": -1.32, "lower_mark_eV": -3.7, "upper_mark_eV": -0.2}, "Ta 5d": {"electrons_per_atom": 4.2, "centre_eV": -1.59, "lower_mark_eV": -3.3, "upper_mark_eV": -0.4}, "Zn 3d": {"electrons_per_atom": 9.9, "centre_eV": -7.19, "lower_mark_eV": -7.4, "upper_mark_eV": -7.0}}, "states_at_the_fermi_level_per_eV_per_atom": 0.74, "mean_states_per_eV_per_atom_in_ranges_from_the_fermi_level": {"−1.5 to 0 eV": 1.1, "−0.3 to 0 eV": 0.94, "0 to 0.3 eV": 0.76, "0 to 1.5 eV": 0.83}, "shares_at_the_fermi_level_percent": {"Ti 3d": 66, "Ta 5d": 15, "Zn 3d": 1, "the rest": 19}, "states_at_the_fermi_level_per_eV_per_atom_of_its_element": {"Ti 3d": 0.97, "Ta 5d": 0.65, "Zn 3d": 0.014}}, "structure": {"cell": {"a": 2.973, "b": 3.495, "c": 9.326}, "sites": [["Ti", "1a", 0, 0, 0], ["Ti", "2q", 0, 0, 0.3252], ["Ta", "1h", 0.5, 0.5, 0.5], ["Zn", "2t", 0.5, 0.5, 0.1652]], "relaxed_in": "r²SCAN", "starting_structure": "a calculated one from the Alexandria database"}, "ground_state": {"method": "r²SCAN", "program": "our DFT code", "energy_above_hull_meV_per_atom": 36, "magnetic_order": "antiferromagnetic"}, "notes_on_the_results": {"notes": ["Within 1.5 eV of the Fermi level the density of states, per eV and atom and averaged over about 0.1 eV, is highest (1.28) at −0.50 eV. It stays above half of that from −1.73 to +0.38 eV, which reaches beyond those 1.5 eV. Within 1.5 eV of the Fermi level it is lowest (0.56) at +0.55 eV.", "The remaining notes are on the crystal's structure and ground state.", "The crystal's relaxation began in space group P4/mmm with 6 atoms in the primitive cell, and didn't keep that symmetry."]}, "run_times": {"this_property": ["Our DFT code, r²SCAN single point with density of states (12 atoms, 432 k-points, 2,200-point k-mesh for the density of states, spin-polarised): 40 s on 16 vCPUs (AMD EPYC)."]}}